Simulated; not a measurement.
{"step": "Hf(NH3)Cp2Cl2* → Hf(NH2)Cp2Cl2* + H*", "abbreviations": {"Cp": "cyclopentadienyl, C5H5"}, "face": "HfN(100)", "about": "Part of a network of reactions for the thermal atomic layer deposition of HfN on itself. The slab was cut from the crystal at rev-vdW-DF2's lattice (a = 4.529 Å), and is 6.9 Å thick, with its lowest 50% of atoms held and Hf and N outermost. In rev-vdW-DF2 it had the lowest surface energy of 6 endings with the film's own formula, of 6 low-index faces that aren't polar, each in its smallest cell. In rev-vdW-DF2's tests of this slab with Cl, CO and an adatom, a finer k-mesh than the energies' moved an energy of adsorption by up to 0.02 eV (1.1%), a wider cell (where the site was the same) by 0.01 eV (0.6%), and more held layers by 0.07 eV (3.0%), where the percentages are of those energies' mean size. Its low work function can bring the program's warning of density in the vacuum, but 7.5 Å more vacuum moved the energies of NH₃, NH₂ and Br by at most 0.001 eV (0.1% of their binding). Vibrations are taken on a rigid slab, so by the reduced mass the stretch of a bond to one of its N, other than H's, can be a quarter or more too low.", "method": "Plane-wave PAW DFT in our DFT code. rev-vdW-DF2 made the structures and vibrations, from starts that learned potentials proposed, and r²SCAN+rVV10, optB88-vdW and RPBE are single points on those structures. optB88-vdW is close kin to rev-vdW-DF2, so their agreement shows little, and RPBE has no dispersion, so it binds large fragments too weakly. A star marks what is adsorbed. Each fragment is alone in its cell on a clean face, where a film that grows is crowded and rough. Energies are electronic, with no zero-point energy unless they say so. The slab is Hf60N60, with its lowest 60 atoms held, in a cell of 1.54 nm² by 27.5 Å, with a dipole correction. Its k-mesh is 2×2 shifted for structures and 3×3 shifted for energies, which are extrapolated from a Gaussian smearing of 0.2 eV. Each energy had a search for lower electronic states. rev-vdW-DF2's also tested for a magnet, and the other methods have spin only where it found one. Wavenumbers are with the slab held still, so by the reduced mass the stretch of a bond to one of its atoms is too low, by up to about half where that atom is much the lighter. Reactants and products are each at their lowest found, and apart, from runs that aren't among those timed here. Atoms count as bonded within 1.22 times the sum of their covalent radii plus 0.1 Å, and hollows of different stacking aren't told apart.", "search": "The learned potential PET-MAD began 18 scans and 40 guesses with the bonds half made, and refined the lowest, which it also tried at 24 other places. Another learned potential climbed from 32 copies of the lowest tops. A second search began from a low pose of Hf(NH3)Cp2Cl2* that DFT had relaxed, and DFT also tried pulling that apart. DFT tried 2 of the lowest paths, and a lower one may exist. Moves between sites and conformers are taken to be faster than the step. One calculator jumped between all these structures, which is the likely cause of any warning on its trajectory's energy.", "known_errors": ["Against 15 barriers of small molecules on Ru, Rh, Ir and NiAl, derived from measurements (three are those of functionals that match molecular beams, one of them RPBE), the mean absolute error was 0.41 eV (46% of the mean size) in rev-vdW-DF2, 0.50 (55%) in r²SCAN+rVV10, 0.35 (39%) in optB88-vdW and 0.16 (18%) in RPBE. On average rev-vdW-DF2 put the 7 from the gas 0.56 eV (77%) too low, the 5 splittings on the surface 0.29 eV (31%) too low and the 3 recombinations 0.28 eV (22%) too high. In rev-vdW-DF2, 29 differences between them of over 0.2 eV (0.87 on average) were 58% off, and 86% had the right sign. So rev-vdW-DF2 missed our pass mark (0.2 eV and 25%, with differences under 50% off and 85% right in sign). RPBE met it. Trends between faces are barely tested. No measured case had a halogen, a precursor or a large ligand, or was on Mo or a silicide.", "In all 26 whole reactions that were checked against tabulated enthalpies (of metal halides, carbonyls and RuO₄), all four methods put the way from the gaseous precursor to the film too far uphill, by a mean 1.6 to 1.9 eV a molecule (47% to 57% of the mean size). Their spread doesn't show this error, and how it's shared among the steps is unknown.", "A random 162 steps were searched again on PET-MAD alone, about three times as hard and from another seed. In rev-vdW-DF2 its top was over 0.1 eV lower (about 14% of a typical barrier) in 24, and that much higher in 11. Only 10 of the lower ones were converged saddles that lead to the products, and those were at most 0.5 eV lower.", "As a test of the program alone, VASP made r²SCAN+rVV10 single points on the same structures for 1099 steps of smaller fragments without spin. Its barriers differed from our DFT code's by a mean 0.004 eV (0.6% of their mean size), and by at most 0.03."], "outcome": "On the lowest proposed path DFT couldn't converge this step's saddle, so the barrier is only an estimate, which may be too high or too low. The top is no stationary point: DFT relaxed it with its reacting coordinates held where PET-MAD's path was highest, and with springs on any other bond within the adsorbate that was about to part. ", "reaction_energy_eV": {"r²SCAN+rVV10": -2.63, "optB88-vdW": -2.33, "RPBE": -1.62, "signs": "agree"}, "in_rev-vdW-DF2": {"apart": {"Hf(NH3)Cp2Cl2*": "C to 1 Hf (×2); H to 1 Hf; Cl to 1 Hf", "Hf(NH2)Cp2Cl2*": "Hf to 2 Hf; C to 2 Hf; C to 1 Hf (×2); Cl to 1 Hf (×2); N to 1 Hf", "H*": "H to 1 Hf"}, "at_the_top": {"bonds_to_the_slab_Å": {"C8–Hf(s)": [2.72], "H9–Hf(s)": [2.17], "Cl22–Hf(s)": [2.73], "Cl23–Hf(s)": [2.7], "N24–Hf(s)": [2.58], "H25–N(s)": [1.32], "H25–Hf(s)": [2.13]}, "own_bonds_Å": {"C2–C4": 1.43, "C4–C6": 1.4, "Hf1–C8": 2.49, "C6–C8": 1.46, "Hf1–H9": 2.23, "C2–C10": 1.4, "C8–C10": 1.46, "Hf1–C12": 2.39, "Hf1–C14": 2.44, "C12–C14": 1.43, "Hf1–C16": 2.48, "C14–C16": 1.42, "Hf1–C18": 2.46, "C16–C18": 1.42, "Hf1–C20": 2.4, "C12–C20": 1.44, "C18–C20": 1.43, "Hf1–Cl22": 2.61, "Hf1–Cl23": 2.5, "Hf1–N24": 2.27, "N24–H25": 1.3}, "bader_charge_e": -0.92, "bader_charges_e": {"Hf1": 2.0, "C2": -0.09, "C4": -0.07, "C6": -0.12, "C8": -0.33, "C10": -0.14, "C12": -0.19, "C14": -0.17, "C16": -0.13, "C18": -0.15, "C20": -0.18, "Cl22": -0.73, "Cl23": -0.72, "N24": -1.28}, "work_function_eV": {"clean": 2.87, "with_it": 2.93}, "d_band_centre_of_the_bonded_atoms_when_clean_eV": 1.44, "moment_of_the_cell_μB": 0.69, "largest_move_of_a_slab_atom_Å": 0.1, "wavenumbers_cm-1": "1223i 38 43 57 64 67 77 80 104 110 124 139 153 169 177 179 194 244 257 266 290 299 303 380 411 495 577 583 586 600 658 705 722 740 762 775 793 794 801 813 814 830 840 852 892 912 943 992 993 1037 1046 1048 1053 1086 1104 1140 1198 1242 1264 1286 1336 1355 1363 1383 1396 1410 1414 1443 1541 2611 3088 3096 3107 3116 3124 3130 3140 3142 3152 3313 3401", "structure_Å": "Hf1 0.00 0.00 3.51; C2 -1.79 -4.15 3.03; H3 -1.74 -5.20 3.30; C4 -2.95 -3.33 3.08; H5 -3.95 -3.65 3.37; C6 -2.60 -2.02 2.73; H7 -3.28 -1.17 2.73; C8 -1.16 -1.97 2.54; H9 -0.60 -1.32 1.81; C10 -0.70 -3.35 2.66; H11 0.35 -3.65 2.67; C12 -0.45 1.11 5.58; H13 -0.64 2.18 5.58; C14 -1.43 0.08 5.49; H15 -2.50 0.22 5.37; C16 -0.76 -1.18 5.56; H17 -1.23 -2.15 5.47; C18 0.62 -0.93 5.71; H19 1.40 -1.69 5.76; C20 0.83 0.48 5.71; H21 1.79 0.99 5.82; Cl22 1.07 2.22 2.66; Cl23 2.05 -1.09 2.60; N24 -1.59 1.03 2.27; H25 -0.91 0.72 1.20; H26 -1.59 2.02 2.54; H27 -2.53 0.63 2.40; Hf(s) -1.51 -1.61 -0.13; Hf(s) 0.90 2.39 -0.05; Hf(s) 1.68 -0.78 -0.05; Hf(s) -2.31 1.61 -0.14; N(s) -0.32 0.42 0.05"}}, "notes": ["Whatever has over nine atoms other than H is in a wider cell than the rest. Each energy is taken against its own cell's clean slab."], "doubts": ["Some of these results are doubtful; see the notes after them."], "notes_on_the_results": {"doubts": ["Hf(NH2)Cp2Cl2* has a ring that lies on the slab, and holds its Hf by only one carbon, so it's well on the way to splitting."]}, "run_times": ["a search for a fragment's poses with the learned potential PET-MAD (147 atoms): 1,487 s on 16 vCPUs (AMD EPYC).", "a search for a step's saddles with the learned potential PET-MAD, 2 runs (147 atoms): 2,717 to 2,775 s each on 16 vCPUs (AMD EPYC, Intel Xeon).", "rev-vdW-DF2 search for a saddle and its ends in our DFT code, with the learned potential PET-MAD choosing the steps, 3 runs (147 atoms): 3,019 to 24,635 s each on 16 vCPUs (AMD EPYC, Intel Xeon).", "rev-vdW-DF2 relaxation of a slab in our DFT code (120 atoms): 125 s on 16 vCPUs (AMD EPYC).", "a run of our DFT code that needed more memory (120 atoms): 345 s on 16 vCPUs (AMD EPYC).", "rev-vdW-DF2 single point on a slab in our DFT code, with a search for lower electronic states, 2 runs (120 to 147 atoms): 779 to 1,102 s each on 32 vCPUs (AMD EPYC, Intel Xeon).", "r²SCAN+rVV10 single point on a slab in our DFT code, with a search for lower electronic states (120 atoms): 994 s on 16 vCPUs (Intel Xeon).", "optB88-vdW single point on a slab in our DFT code, with a search for lower electronic states (120 atoms): 323 s on 16 vCPUs (Intel Xeon).", "RPBE single point on a slab in our DFT code, with a search for lower electronic states (120 atoms): 226 s on 16 vCPUs (Intel Xeon).", "rev-vdW-DF2 single point on a slab in our DFT code, with a search for lower electronic states (120 atoms): 122 s on 16 vCPUs (AMD EPYC).", "searches for saddles and their ends with a learned potential, and not DFT (147 atoms): 12 s on one shared H100.", "r²SCAN+rVV10 single point on a slab in our DFT code, with a search for lower electronic states (147 atoms): 1,223 s on 32 vCPUs (AMD EPYC).", "optB88-vdW single point on a slab in our DFT code, with a search for lower electronic states (147 atoms): 725 s on 32 vCPUs (Intel Xeon).", "RPBE single point on a slab in our DFT code, with a search for lower electronic states (147 atoms): 577 s on 32 vCPUs (AMD EPYC).", "rev-vdW-DF2 force constants of an adsorbate by finite differences in our DFT code, 5 runs (147 atoms): 2,816 to 12,230 s each on 16 vCPUs (AMD EPYC, Intel Xeon)."]}